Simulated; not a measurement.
{"formula": "CrNb2Se4", "space_group": "C2/m", "property": "plasma frequency and Fermi velocity", "method": {"name": "r²SCAN", "program": "The DFT code and BoltzTraP2 26.3.1", "known_error": "In our tests on 28 metals, its plasma frequencies missed the measured ones by 13% in the median and were mostly too high, most of all in the magnets Fe and FeSn, at 1.7 and 2.6 times the measured."}, "notes": ["BoltzTraP2 interpolated the bands from 1662 irreducible k-points. The sums over the Fermi surface are at 300 K, without spin–orbit coupling. The plasma frequency is Drude's, unscreened. All electrons are taken to have one mean free path λ, which isn't calculated. Correlations that make electrons heavier are left out.", "These are the figures of the magnetic order that is given, and can change much with that order.", "The remaining notes are on the crystal's structure and ground state.", "Without a U, r²SCAN can turn an insulating sulfide or selenide with moments into a metal, as r²SCAN did GaV₄S₈ in our tests, though most such metals had no gap in HSE06 either.", "r²SCAN can give a metal moments that are too large, or that the real one lacks, and can choose the wrong order.", "r²SCAN puts the magnetic metals Cr, Fe and Co too low in energy beside many of their compounds, so this crystal's energy above the hull may be too high."], "structure": {"cell": {"a": 13.767, "b": 3.517, "c": 6.366, "beta": 115.23}, "sites": [["Cr", "2a", 0, 0, 0], ["Nb", "4i", 0.2568, 0, 0.3232], ["Se", "4i", 0.1023, 0, 0.4503], ["Se", "4i", 0.3635, 0, 0.0197]], "relaxed_in": "r²SCAN", "starting_structure": "a measured one from the Crystallography Open Database"}, "values": {"plasma_frequency_eV": 1.23, "rms_fermi_velocity_1e5_m_per_s": 1.97, "resistivity_times_mean_free_path_1e-16_ohm_m2": 71.2, "lowest_plasma_frequency_eV": 0.86, "highest_plasma_frequency_eV": 1.39, "resistivity_times_mean_free_path_along_best_axis_1e-16_ohm_m2": 57.3, "resistivity_times_mean_free_path_along_worst_axis_1e-16_ohm_m2": 126}, "ground_state": {"method": "r²SCAN", "program": "dft", "energy_above_hull_meV_per_atom": 19, "magnetic_order": "antiferromagnetic"}, "notes_on_the_results": {"notes": ["The plasma frequency is 1.39 eV along a, 1.37 along b and 0.86 normal to the ab plane, with a root mean square of 1.23.", "The resistivity times λ is 57.3 × 10⁻¹⁶ Ω m² at 2° from a, 59.8 along b and 126 at 2° from the normal to the ab plane, with a harmonic mean of 71.2."]}, "run_times": {"this_property": ["r²SCAN single point with band energies, 9 runs (14 atoms, 384 k-points, spin-polarised): from 30 s (bands at 96 k-points) to 95 s (bands at 554 k-points) on 16 vCPUs (AMD EPYC), summing to 11 min.", "BoltzTraP2, band interpolation and Boltzmann transport, 4 runs (14 atoms, 12 bands): from 4 s (96 irreducible k-points) to 15 s (1,662 irreducible k-points) on 4 vCPUs (AMD EPYC), summing to 28 s.", "Together these used 2.9 vCPU-hours."]}}